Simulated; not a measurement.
{"series": "ZnO with 4 X on cation sites, in a cell of 48 formula units, as a film at 0% strain", "what_changes": "the element X", "about": "These values are gathered from the members' own records, and the series may have further members that aren't given here. A pair of members is compared in the methods that have both. The methods disagree on it if two put it in opposite orders, each by more than any stated margin, and it's otherwise too close to tell if one is within that margin. Signs are counted likewise. A percentage is null where the mean size is within the margin. Agreement between methods doesn't show that they're right.", "quantities": [{"quantity": "the wurtzite phase's gap, in eV", "methods_and_checks": ["DFT, from structures that the learned potential PET-MAD proposed. Each semilocal functional has its own relaxations, and any other method is a single point on those of r²SCAN+rVV10. A film is a bulk cell, strained from its own composition's stress-free wurtzite phase. The gap counts a defect's level. The nearest checks against measurements follow. The HSE06 gap, against AlScN, AlBN, AlYN and ZnMgO films: 12% off on 13 values (mark 10%); the changes are 39% off; 7 of 8 go the right way. This missed our marks."], "members": [{"member": "Be", "r²SCAN+rVV10": 1.47, "r²SCAN": 1.51, "PBEsol": 0.97, "LDA": 1.07, "HSE06": 2.81}, {"member": "Ca", "r²SCAN+rVV10": 1.45, "r²SCAN": 1.5, "PBEsol": 0.97, "LDA": 1.07, "HSE06": 2.79}, {"member": "Cd", "r²SCAN+rVV10": 1.04, "r²SCAN": 1.08, "PBEsol": 0.56, "LDA": 0.64, "HSE06": 2.35}], "agreement": {"margin": 0.03, "all methods": {"on_each_member's_sign": {"agree": 3, "disagree": 0}, "on_each_pair's_order": {"agree": 2, "disagree": 0, "too_close_to_tell": 1}}, "r²SCAN against r²SCAN+rVV10": {"on_each_member's_sign": {"agree": 3, "disagree": 0}, "on_each_pair's_order": {"agree": 2, "disagree": 0, "too_close_to_tell": 1}, "mean_difference": 0.0433, "mean_absolute_difference_as_percent_of_the_mean_size": 3.3, "mean_absolute_difference_in_changes_between_members_as_percent_of_their_mean_size": 2.3}, "PBEsol against r²SCAN+rVV10": {"on_each_member's_sign": {"agree": 3, "disagree": 0}, "on_each_pair's_order": {"agree": 2, "disagree": 0, "too_close_to_tell": 1}, "mean_difference": -0.487, "mean_absolute_difference_as_percent_of_the_mean_size": 36.9, "mean_absolute_difference_in_changes_between_members_as_percent_of_their_mean_size": 4.7}, "LDA against r²SCAN+rVV10": {"on_each_member's_sign": {"agree": 3, "disagree": 0}, "on_each_pair's_order": {"agree": 2, "disagree": 0, "too_close_to_tell": 1}, "mean_difference": -0.393, "mean_absolute_difference_as_percent_of_the_mean_size": 29.8, "mean_absolute_difference_in_changes_between_members_as_percent_of_their_mean_size": 4.7}, "HSE06 against r²SCAN+rVV10": {"on_each_member's_sign": {"agree": 3, "disagree": 0}, "on_each_pair's_order": {"agree": 2, "disagree": 0, "too_close_to_tell": 1}, "mean_difference": 1.33, "mean_absolute_difference_as_percent_of_the_mean_size": 100.8, "mean_absolute_difference_in_changes_between_members_as_percent_of_their_mean_size": 7.0}}}, {"quantity": "the barrier to uniform reversal by the layered hexagonal structure, in meV per formula unit", "methods_and_checks": ["DFT, from structures that the learned potential PET-MAD proposed. Each semilocal functional has its own relaxations, and any other method is a single point on those of r²SCAN+rVV10. A film is a bulk cell, strained from its own composition's stress-free wurtzite phase. A barrier is its top over the starting state, so it leaves out the larger climb from any lower structure on the way. Barriers have no measured values. The nearest checks against measurements follow, for r²SCAN+rVV10. The steepest slope of a uniform reversal's energy against its polarisation, in stress-free cells, against alloy films' coercive fields: 4.0 times as large on 9 values (mark 50%). This missed our marks. In clamped AlScN it's 6 times. Films switch by nuclei and moving walls. That slope's relative changes, against those of coercive fields: the changes are 39% off; 12 of 14 go the right way. This met our marks."], "members": [{"member": "Be", "r²SCAN+rVV10": 246.2, "r²SCAN": 239.6, "PBEsol": 240.3, "LDA": 263.8, "HSE06": 264.1}, {"member": "Ca", "r²SCAN+rVV10": 219.2, "r²SCAN": 217.6, "PBEsol": 217.2, "LDA": 234.9, "HSE06": 252.2}, {"member": "Cd", "r²SCAN+rVV10": 245.5, "r²SCAN": 243.0, "PBEsol": 241.4, "LDA": 262.6, "HSE06": 279.7}], "agreement": {"margin": 2.0, "all methods": {"on_each_member's_sign": {"agree": 3, "disagree": 0}, "on_each_pair's_order": {"agree": 2, "disagree": 0, "too_close_to_tell": 1}}, "r²SCAN against r²SCAN+rVV10": {"on_each_member's_sign": {"agree": 3, "disagree": 0}, "on_each_pair's_order": {"agree": 2, "disagree": 0, "too_close_to_tell": 1}, "mean_difference": -3.57, "mean_absolute_difference_as_percent_of_the_mean_size": 1.5, "mean_absolute_difference_in_changes_between_members_as_percent_of_their_mean_size": 18.5}, "PBEsol against r²SCAN+rVV10": {"on_each_member's_sign": {"agree": 3, "disagree": 0}, "on_each_pair's_order": {"agree": 2, "disagree": 0, "too_close_to_tell": 1}, "mean_difference": -4.0, "mean_absolute_difference_as_percent_of_the_mean_size": 1.7, "mean_absolute_difference_in_changes_between_members_as_percent_of_their_mean_size": 14.4}, "LDA against r²SCAN+rVV10": {"on_each_member's_sign": {"agree": 3, "disagree": 0}, "on_each_pair's_order": {"agree": 2, "disagree": 0, "too_close_to_tell": 1}, "mean_difference": 16.8, "mean_absolute_difference_as_percent_of_the_mean_size": 7.1, "mean_absolute_difference_in_changes_between_members_as_percent_of_their_mean_size": 7.0}, "HSE06 against r²SCAN+rVV10": {"on_each_member's_sign": {"agree": 3, "disagree": 0}, "on_each_pair's_order": {"agree": 2, "disagree": 0, "too_close_to_tell": 1}, "mean_difference": 28.4, "mean_absolute_difference_as_percent_of_the_mean_size": 12.0, "mean_absolute_difference_in_changes_between_members_as_percent_of_their_mean_size": 60.4}}}, {"quantity": "the barrier on the lowest free path found, in meV per formula unit", "methods_and_checks": ["DFT, from structures that the learned potential PET-MAD proposed. Each semilocal functional has its own relaxations, and any other method is a single point on those of r²SCAN+rVV10. A film is a bulk cell, strained from its own composition's stress-free wurtzite phase. A barrier is its top over the starting state, so it leaves out the larger climb from any lower structure on the way. On a free path the rows of atoms needn't reverse in step, so its barrier depends on the cell's size. The main method is r²SCAN+rVV10. The other methods have only the saddle that is highest in the main one. Barriers have no measured values. The nearest checks against measurements follow, for r²SCAN+rVV10. The steepest slope of a uniform reversal's energy against its polarisation, in stress-free cells, against alloy films' coercive fields: 4.0 times as large on 9 values (mark 50%). This missed our marks. In clamped AlScN it's 6 times. Films switch by nuclei and moving walls. That slope's relative changes, against those of coercive fields: the changes are 39% off; 12 of 14 go the right way. This met our marks."], "members": [{"member": "Be", "r²SCAN+rVV10": 63.9, "r²SCAN": 58.1, "PBEsol": 56.6, "LDA": 64.3, "HSE06": 53.2}, {"member": "Ca", "r²SCAN+rVV10": 59.1, "r²SCAN": 53.7, "PBEsol": 52.2, "LDA": 59.5, "HSE06": 50.6}, {"member": "Cd", "r²SCAN+rVV10": 64.9, "r²SCAN": 59.2, "PBEsol": 57.2, "LDA": 64.7, "HSE06": 56.0}], "agreement": {"margin": 2.0, "all methods": {"on_each_member's_sign": {"agree": 3, "disagree": 0}, "on_each_pair's_order": {"agree": 2, "disagree": 0, "too_close_to_tell": 1}}, "r²SCAN against r²SCAN+rVV10": {"on_each_member's_sign": {"agree": 3, "disagree": 0}, "on_each_pair's_order": {"agree": 2, "disagree": 0, "too_close_to_tell": 1}, "mean_difference": -5.63, "mean_absolute_difference_as_percent_of_the_mean_size": 9.0, "mean_absolute_difference_in_changes_between_members_as_percent_of_their_mean_size": 6.9}, "PBEsol against r²SCAN+rVV10": {"on_each_member's_sign": {"agree": 3, "disagree": 0}, "on_each_pair's_order": {"agree": 2, "disagree": 0, "too_close_to_tell": 1}, "mean_difference": -7.3, "mean_absolute_difference_as_percent_of_the_mean_size": 11.7, "mean_absolute_difference_in_changes_between_members_as_percent_of_their_mean_size": 13.8}, "LDA against r²SCAN+rVV10": {"on_each_member's_sign": {"agree": 3, "disagree": 0}, "on_each_pair's_order": {"agree": 2, "disagree": 0, "too_close_to_tell": 1}, "mean_difference": 0.2, "mean_absolute_difference_as_percent_of_the_mean_size": 0.5, "mean_absolute_difference_in_changes_between_members_as_percent_of_their_mean_size": 10.3}, "HSE06 against r²SCAN+rVV10": {"on_each_member's_sign": {"agree": 3, "disagree": 0}, "on_each_pair's_order": {"agree": 2, "disagree": 0, "too_close_to_tell": 1}, "mean_difference": -9.37, "mean_absolute_difference_as_percent_of_the_mean_size": 15.0, "mean_absolute_difference_in_changes_between_members_as_percent_of_their_mean_size": 37.9}}}, {"quantity": "the polarisation that reverses by the layered hexagonal structure, in μC/cm²", "methods_and_checks": ["DFT, from structures that the learned potential PET-MAD proposed. Each semilocal functional has its own relaxations, and any other method is a single point on those of r²SCAN+rVV10. A film is a bulk cell, strained from its own composition's stress-free wurtzite phase. The nearest checks against measurements follow, for r²SCAN+rVV10. The polarisation, against the remanent one of AlScN, AlBN, AlYN, AlGdN, GaScN and ZnMgO films: 7% off on 15 values (mark 10%); the changes are 37% off; 6 of 6 go the right way. This met our marks."], "members": [{"member": "Be", "r²SCAN+rVV10": 87.9, "r²SCAN": 87.3, "PBEsol": 88.1, "LDA": 90.7}, {"member": "Ca", "r²SCAN+rVV10": 80.7, "r²SCAN": 80.3, "PBEsol": 81.4, "LDA": 83.7}, {"member": "Cd", "r²SCAN+rVV10": 83.3, "r²SCAN": 82.8, "PBEsol": 83.6, "LDA": 86.1}], "agreement": {"margin": 0.3, "all methods": {"on_each_member's_sign": {"agree": 3, "disagree": 0}, "on_each_pair's_order": {"agree": 3, "disagree": 0}}, "r²SCAN against r²SCAN+rVV10": {"on_each_member's_sign": {"agree": 3, "disagree": 0}, "on_each_pair's_order": {"agree": 3, "disagree": 0}, "mean_difference": -0.5, "mean_absolute_difference_as_percent_of_the_mean_size": 0.6, "mean_absolute_difference_in_changes_between_members_as_percent_of_their_mean_size": 2.8}, "PBEsol against r²SCAN+rVV10": {"on_each_member's_sign": {"agree": 3, "disagree": 0}, "on_each_pair's_order": {"agree": 3, "disagree": 0}, "mean_difference": 0.4, "mean_absolute_difference_as_percent_of_the_mean_size": 0.5, "mean_absolute_difference_in_changes_between_members_as_percent_of_their_mean_size": 6.9}, "LDA against r²SCAN+rVV10": {"on_each_member's_sign": {"agree": 3, "disagree": 0}, "on_each_pair's_order": {"agree": 3, "disagree": 0}, "mean_difference": 2.87, "mean_absolute_difference_as_percent_of_the_mean_size": 3.4, "mean_absolute_difference_in_changes_between_members_as_percent_of_their_mean_size": 2.8}}}]}